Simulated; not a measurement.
{"material": "Pnma PtSi(100) on I4/mmm Hf₃Te₂(001)", "family": "joints between two conductors", "design": {"substrate": "Hf3Te2", "film": "PtSi", "fit": 1}, "method": "One abrupt interface between two stoichiometric slabs in vacuum, at 0 K, with the film strained to the substrate. Indices are on the axes of each space group's standard setting. Each crystal was relaxed beforehand in r²SCAN+rVV10 in VASP. The learned potential PET-MAD ranked its faces and endings, and with D3 chose the arrangement, and but for magnetic metals and some other magnets set the film's thinning and inner displacements and each slab's far face, which DFT holds as they are. r²SCAN+rVV10 in our DFT code (PAW, 480 eV, dipole correction) relaxed up to 6 Å on each side of the interface, and the same atoms of each slab alone, for up to three pairs of endings. The values are those of the pair with the highest work of separation less the cost of its two cuts, which is the potential's less what the bare slabs gain in DFT.", "check_against_measurements": {"summary": "The works were compared with published values for 30 pairs. The 6 pairs of solid elements, whose values rest on estimated surface energies, were 0.27 J/m² off (root mean square), but the 24 of a metal on a carbide, nitride or boride, mostly measured as liquid drops and then raised by 28% (the median by which the solid metals' calculated surface energies exceed their liquids' measured surface tensions), were 1.3 J/m² too high on average, and their differences hardly beat predicting none (1.15 against 1.26 J/m²). The work functions of 41 faces, nearly all of elements, were 0.31 eV off, and 0.11 eV too low on average. Works between other compounds, and the distance, are unchecked. About a fifth of the library was added after this comparison: most of its magnets, ordered alloys and semimetals, every crystal of over 24 atoms, and those with Pr, Nd or a noble gas.", "properties": {"work of separation": {"bar": "missed, with an error in a change of 1.18 J/m², against a bar of 0.45 and 1.44 for predicting no change", "least_change_taken_as_resolved": "1.45 J/m²"}, "contact potential": {"bar": "missed, with an error in a change of 0.41 eV, against a bar of 0.30 and 0.82 for predicting no change", "least_change_taken_as_resolved": "0.45 eV"}}}, "warnings": ["Nothing tests how far the two crystals would react in time, or whether this interface could be grown. Other faces, endings or oxygen contents can give very different values."], "substrate": {"formula": "Hf3Te2", "space_group": "I4/mmm", "lattice_lengths_A": [3.68, 3.68, 18.276], "face": "(001)", "cells_in_the_ending": 1, "outer_planes_before_relaxing": "Te, Hf at 1.3 Å", "on_the_relaxed_bare_face": "each element's outermost atom lies at a depth of 0.0 Å for Te and 1.3 Å for Hf", "bare_work_function_eV": 4.13}, "film": {"formula": "PtSi", "space_group": "Pnma", "lattice_lengths_A": [5.611, 3.606, 5.932], "face": "(100)", "cells_in_the_ending": 1, "outer_planes_before_relaxing": "Si, Pt₂ at 1.0 Å, Si at 2.0 Å, Si at 2.8 Å", "on_the_relaxed_bare_face": "each element's outermost atom lies at a depth of 0.0 Å for Si and 0.8 Å for Pt", "note": "The lattice lengths are the unstrained crystal's, and the bare levels the strained film's.", "bare_work_function_eV": 5.1}, "fit": "3 cells of PtSi(100) on 5 of Hf₃Te₂(001), with [010] along [010], in 67.7 Å² and 110 atoms; the film is strained by +3.4% and +2.1% in the plane and −2.6% along its normal", "values": {"work_of_separation_J_per_m2": 0.54, "shortest_distance_across_A": 2.99, "contact_potential_eV": 0.97}, "standard_errors": {}, "definitions": {"work_of_separation_J_per_m2": "The energy to part the interface into two relaxed slabs, with the film still strained.", "shortest_distance_across_A": "The shortest distance between an atom of the substrate and one of the film.", "contact_potential_eV": "The film's work function less the substrate's, on the bare faces that join."}, "search": ["the learned potential PET-MAD, with D3's dispersion, relaxed 32 placings, and has a work of separation of 0.66 J/m² for this one", "Hf₃Te₂ ends, before relaxing and in one cell of its face, in Te, Hf at 1.3 Å", "PtSi ends, before relaxing and in one cell of its face, in Si, Pt₂ at 1.0 Å, Si at 2.0 Å, Si at 2.8 Å"], "other_endings": [], "bonding": "shortest distance across 2.99 Å (Pt–Te, the film's atom first); contacts within 1.17 times their covalent radii and 0.7 Å of both atoms' shortest: Pt–Te 3.0 per nm² at 2.99–3.18 Å, Si–Hf 3.0 per nm² at 3.14–3.20 Å", "structure": {"cell_A": [[3.68, 0.0, 0.0], [0.0, 18.4, 0.0], [0.0, 0.0, 43.2]], "symbols": "Te Hf Hf Hf Te Te Hf Hf Hf Te Te Hf Hf Hf Te Te Hf Hf Hf Te Te Hf Hf Hf Te Te Hf Hf Hf Te Te Hf Hf Hf Te Te Hf Hf Hf Te Te Hf Hf Hf Te Te Hf Hf Hf Te Si Pt Pt Si Si Pt Pt Si Si Pt Pt Si Si Pt Pt Si Si Pt Pt Si Si Pt Pt Si Si Pt Pt Si Si Pt Pt Si Si Pt Pt Si Si Pt Pt Si Si Pt Pt Si Si Pt Pt Si Si Pt Pt Si Si Pt Pt Si Si Pt Pt Si", "substrate_atoms": 50, "positions_from_the_learned_potential_A": [[1.84, 1.84, 6.62], [0.0, 18.4, 7.94], [1.84, 1.84, 9.62], [0.0, 0.0, 11.32], [1.84, 1.84, 12.64], [0.0, 0.0, 15.72], [1.84, 1.84, 17.03], [0.0, 0.08, 18.74], [1.84, 1.85, 20.6], [0.0, 3.72, 21.84], [1.84, 5.52, 6.62], [0.0, 3.68, 7.94], [1.84, 5.52, 9.62], [0.0, 3.68, 11.32], [1.84, 5.52, 12.64], [0.0, 3.68, 15.72], [1.84, 5.52, 17.03], [0.0, 3.62, 18.76], [1.84, 5.47, 20.41], [0.01, 7.36, 21.61], [1.84, 9.2, 6.62], [0.0, 7.36, 7.94], [1.84, 9.2, 9.62], [0.0, 7.36, 11.32], [1.84, 9.2, 12.64], [0.0, 7.36, 15.72], [1.84, 9.2, 17.03], [0.0, 7.34, 18.69], [1.84, 9.24, 20.36], [0.0, 10.97, 21.83], [1.84, 12.88, 6.62], [0.0, 11.04, 7.94], [1.84, 12.88, 9.62], [0.0, 11.04, 11.32], [1.84, 12.88, 12.64], [0.0, 11.04, 15.72], [1.84, 12.88, 17.03], [3.68, 11.13, 18.77], [1.84, 12.89, 20.69], [3.68, 14.84, 21.73], [1.84, 16.56, 6.62], [0.0, 14.72, 7.94], [1.84, 16.56, 9.62], [0.0, 14.72, 11.32], [1.84, 16.56, 12.64], [0.0, 14.72, 15.72], [1.84, 16.56, 17.03], [0.0, 14.63, 18.73], [1.83, 16.56, 20.33], [3.68, 18.33, 21.7], [3.56, 0.18, 36.58], [1.72, 17.28, 35.78], [3.55, 14.71, 35.69], [1.72, 13.46, 34.85], [3.56, 16.56, 34.12], [1.72, 17.94, 33.0], [3.57, 14.24, 32.94], [1.73, 15.6, 32.06], [3.56, 0.21, 31.27], [1.72, 17.26, 30.29], [3.56, 14.83, 30.26], [1.72, 13.47, 29.27], [3.5, 16.5, 28.46], [1.62, 17.84, 27.61], [3.52, 14.15, 27.51], [1.75, 15.54, 26.36], [3.67, 0.32, 25.6], [1.84, 17.45, 24.84], [3.65, 14.78, 24.74], [1.81, 13.39, 23.8], [3.56, 12.45, 36.58], [1.72, 11.15, 35.78], [3.55, 8.57, 35.69], [1.72, 7.33, 34.85], [3.56, 10.43, 34.12], [1.72, 11.81, 33.0], [3.57, 8.11, 32.94], [1.73, 9.46, 32.06], [3.56, 12.48, 31.27], [1.72, 11.13, 30.29], [3.56, 8.7, 30.26], [1.72, 7.34, 29.27], [3.48, 10.38, 28.51], [1.59, 11.73, 27.61], [3.54, 8.0, 27.6], [1.74, 9.41, 26.52], [3.66, 12.5, 25.66], [1.84, 11.2, 24.87], [3.61, 8.73, 24.91], [1.77, 7.45, 24.04], [3.56, 6.31, 36.58], [1.72, 5.02, 35.78], [3.55, 2.44, 35.69], [1.72, 1.2, 34.85], [3.56, 4.3, 34.12], [1.72, 5.68, 33.0], [3.57, 1.97, 32.94], [1.73, 3.33, 32.06], [3.56, 6.35, 31.27], [1.72, 4.99, 30.29], [3.56, 2.56, 30.26], [1.72, 1.2, 29.27], [3.51, 4.22, 28.48], [1.64, 5.57, 27.61], [3.54, 1.87, 27.52], [1.76, 3.27, 26.42], [3.63, 6.37, 25.74], [1.81, 5.16, 24.83], [3.65, 2.65, 24.75], [1.81, 1.34, 23.76]], "relaxed_positions_A": [[1.84, 1.84, 6.62], [0.0, 18.4, 7.94], [1.84, 1.84, 9.62], [0.0, 0.0, 11.32], [1.84, 1.84, 12.64], [0.0, 0.0, 15.72], [1.84, 1.84, 17.03], [0.0, 0.03, 18.74], [1.84, 1.83, 20.62], [0.01, 3.7, 21.82], [1.84, 5.52, 6.62], [0.0, 3.68, 7.94], [1.84, 5.52, 9.62], [0.0, 3.68, 11.32], [1.84, 5.52, 12.64], [0.0, 3.68, 15.72], [1.84, 5.52, 17.03], [0.0, 3.66, 18.75], [1.85, 5.47, 20.46], [0.01, 7.37, 21.63], [1.84, 9.2, 6.62], [0.0, 7.36, 7.94], [1.84, 9.2, 9.62], [0.0, 7.36, 11.32], [1.84, 9.2, 12.64], [0.0, 7.36, 15.72], [1.84, 9.2, 17.03], [0.01, 7.33, 18.7], [1.84, 9.24, 20.37], [0.0, 10.93, 21.82], [1.84, 12.88, 6.62], [0.0, 11.04, 7.94], [1.84, 12.88, 9.62], [0.0, 11.04, 11.32], [1.84, 12.88, 12.64], [0.0, 11.04, 15.72], [1.84, 12.88, 17.03], [3.68, 11.13, 18.77], [1.84, 12.88, 20.73], [3.68, 14.85, 21.78], [1.84, 16.56, 6.62], [0.0, 14.72, 7.94], [1.84, 16.56, 9.62], [0.0, 14.72, 11.32], [1.84, 16.56, 12.64], [0.0, 14.72, 15.72], [1.84, 16.56, 17.03], [0.0, 14.65, 18.76], [1.84, 16.56, 20.39], [3.68, 18.32, 21.76], [3.56, 0.2, 36.64], [1.71, 17.31, 35.83], [3.55, 14.73, 35.75], [1.71, 13.49, 34.9], [3.56, 16.59, 34.17], [1.72, 17.97, 33.06], [3.57, 14.27, 32.99], [1.73, 15.62, 32.11], [3.56, 0.24, 31.32], [1.71, 17.28, 30.34], [3.55, 14.85, 30.31], [1.71, 13.5, 29.32], [3.47, 16.51, 28.49], [1.59, 17.86, 27.69], [3.5, 14.15, 27.57], [1.75, 15.55, 26.37], [3.68, 0.37, 25.64], [1.85, 17.51, 24.93], [3.65, 14.79, 24.77], [1.81, 13.36, 23.83], [3.56, 12.47, 36.64], [1.71, 11.17, 35.83], [3.55, 8.6, 35.75], [1.71, 7.35, 34.9], [3.56, 10.46, 34.17], [1.72, 11.84, 33.06], [3.57, 8.13, 32.99], [1.73, 9.49, 32.11], [3.56, 12.5, 31.32], [1.71, 11.15, 30.34], [3.55, 8.72, 30.31], [1.71, 7.36, 29.32], [3.45, 10.4, 28.55], [1.55, 11.75, 27.68], [3.51, 7.99, 27.66], [1.72, 9.41, 26.59], [3.67, 12.51, 25.7], [1.84, 11.2, 24.96], [3.61, 8.76, 24.98], [1.77, 7.44, 24.11], [3.56, 6.34, 36.64], [1.71, 5.04, 35.83], [3.55, 2.46, 35.75], [1.71, 1.22, 34.9], [3.56, 4.32, 34.17], [1.72, 5.7, 33.06], [3.57, 2.0, 32.99], [1.73, 3.35, 32.11], [3.56, 6.37, 31.32], [1.71, 5.02, 30.34], [3.55, 2.59, 30.31], [1.71, 1.23, 29.32], [3.48, 4.23, 28.52], [1.6, 5.59, 27.69], [3.52, 1.87, 27.6], [1.75, 3.26, 26.47], [3.64, 6.38, 25.79], [1.81, 5.18, 24.95], [3.64, 2.72, 24.84], [1.81, 1.44, 23.8]], "largest_force_eV_per_A": 0.047}, "run_times": ["structure search with the learned potential PET-MAD and D3 (110 atoms): 165 s on 16 vCPUs (AMD EPYC).", "r²SCAN+rVV10 relaxation of a slab in our DFT code, 3 runs (50 to 110 atoms): 51 to 367 s each on 16 vCPUs (AMD EPYC).", "r²SCAN+rVV10 single point of a slab in our DFT code, 3 runs (50 to 110 atoms): 70 to 294 s each on 16 vCPUs (AMD EPYC, Intel Xeon)."]}